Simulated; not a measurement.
{"material": "amorphous Al₀.₈Y₀.₂O₁.₅ on GaAs", "family": "amorphous insulators on silicon, germanium and other cubic channels", "design": {"channel": "GaAs", "host": "Al", "guest": "Y", "share": 0.2, "nitrogen": 0}, "what": "one periodic stack of amorphous Al₀.₈Y₀.₂O₁.₅ and GaAs(001), with two interfaces", "formula": "Al48Ga48Y12As40O102", "method": "A stack is periodic, with two abrupt interfaces on GaAs(001), and has no native oxide, interlayer, hydrogen or fixed charge. Both of the channel's faces end in Ga. The insulator has just enough extra anions to take the electrons of the faces' cut bonds. The insulator was melted and quenched between the faces by the learned potential PET-MAD, with every mass set to 25 u, under restraints that keep the channel whole, its back bonds free of anions, the anions apart and the film unpolarised. Then r²SCAN relaxed it for up to about eight steps at one k-point, with the channel's inner planes held, and lined up the two sides by the potentials at their atoms. The insulator's edges are medians over 6 cells of the glass alone, which PET-MAD quenched and r²SCAN relaxed. They are from PBE0 with 1/ε∞ of exact exchange, in one snapshot of PET-MAD's zero-point and 300 K vibrations. The channel's edges are HSE06's at r²SCAN's lattice, with the valence edge raised as spin–orbit coupling raises r²SCAN's. The code is our DFT code, but for the channel's lattice and spin–orbit shift and the glass's ε∞, which are VASP's.", "check_against_measurements": {"summary": "This method failed its check, against internal photoemission from one group on 12 channels and photoemission from seven groups on silicon. Between channels, a change in the insulator's conduction edge over the channel's valence edge was 0.68 eV off (root mean square), where 0.5 was allowed and predicting no change gives 0.70. A change of insulator was 0.69 eV off for electrons, against 0.64, and 0.87 for holes, against 0.92. Without silica, both were about twice as far off as predicting no change. Against internal photoemission, the conduction edges of insulators other than silica lay 0.5 eV too low on silicon, on average, and 0.5 eV too high on germanium. Barriers for holes were 0.7 eV too high on average, and Al₂O₃'s and HfO₂'s on silicon 0.9 to 2.3 eV too high. Nine of the alloy channels weren't compared, SiGe among them. The channel's gap, which the barrier for electrons subtracts, is unchecked, as are the density, the permittivity and the bonds.", "properties": {}}, "caveats": ["The potential feels no long-range field, and it sets where the ions near the interface end up, and so the interface's dipole. Melting eight pairs again in r²SCAN moved their mean barriers by up to 0.7 eV, and the standard errors leave that out.", "A stack has a gap if r²SCAN gives it over 0.3 eV at its one k-point. The others are averaged in, and the mean is unsound if they are the majority.", "By our own rule, a cell is partly crystallised if its cations' strongest Bragg peak is over half a perfect crystal's. Glassy ones have 0.15 to 0.4 of it, and some lie between.", "The hybrid's gaps of these glasses can miss those of real films by about 2 eV either way. Silica's is 9.9 eV against a measured 8.9 (Afanas'ev and Stesmans, 2000)."], "against_photoemission": "This very pair wasn't compared. In the check's Al₂O₃ on GaAs, the insulator's conduction edge over the channel's valence edge is 0.12 eV below one group's measured value, and the barrier for holes is 1.19 eV above what follows from that group's gap of the insulator. This design may miss by another amount.", "this_stack": {"electron_barrier_ev": 1.895, "hole_barrier_ev": 3.766, "r2scan_gap_at_one_k_point_ev": 1.304}, "mean_of_all_stacks": {"electron_barrier_ev": 2.102, "hole_barrier_ev": 3.559, "percent_with_a_gap": 100.0}, "partly_crystallised": false, "strongest_bragg_peak_of_the_cations": 0.128, "mean_atom_of_the_channel_faces": {"bonds_to_insulator_anions": 2.062, "bonds_to_insulator_cations": 0.25, "bonds_along_the_face": 0.0, "share_with_under_four_bonds": 0.062}, "largest_force_left_ev_angstrom": 0.075, "quench_ps": 13.8, "structure_from_learned_potential": {"lattice_angstrom": [[11.336, 0.0, 0.0], [0.0, 11.336, 0.0], [0.0, 0.0, 32.049]], "sites_fractional": [["Ga", 0.0425, 0.0161, 0.4364], ["Ga", 0.229, 0.2321, 0.4448], ["Ga", 0.0022, 0.528, 0.4484], ["Ga", 0.2591, 0.6826, 0.4523], ["Ga", 0.5562, 0.0484, 0.4661], ["Ga", 0.7724, 0.228, 0.4416], ["Ga", 0.5002, 0.5319, 0.4297], ["Ga", 0.7146, 0.7378, 0.4417], ["As", 0.1226, 0.3849, 0.4035], ["As", 0.3901, 0.1259, 0.4083], ["As", 0.1498, 0.8668, 0.3997], ["As", 0.369, 0.6438, 0.3881], ["As", 0.6238, 0.3657, 0.4017], ["As", 0.8897, 0.1192, 0.3937], ["As", 0.6161, 0.8908, 0.4022], ["As", 0.8676, 0.6302, 0.4013], ["Ga", 0.0059, 0.2586, 0.3539], ["Ga", 0.2593, 0.0008, 0.3569], ["Ga", 0.0049, 0.758, 0.3568], ["Ga", 0.2455, 0.497, 0.3531], ["Ga", 0.4987, 0.2488, 0.3562], ["Ga", 0.7505, 0.9974, 0.354], ["Ga", 0.51, 0.7664, 0.3516], ["Ga", 0.7484, 0.4964, 0.3564], ["As", 0.125, 0.125, 0.3095], ["As", 0.375, 0.375, 0.3095], ["As", 0.125, 0.625, 0.3095], ["As", 0.375, 0.875, 0.3095], ["As", 0.625, 0.125, 0.3095], ["As", 0.875, 0.375, 0.3095], ["As", 0.625, 0.625, 0.3095], ["As", 0.875, 0.875, 0.3095], ["Ga", 0.0, 0.0, 0.2653], ["Ga", 0.25, 0.25, 0.2653], ["Ga", 0.0, 0.5, 0.2653], ["Ga", 0.25, 0.75, 0.2653], ["Ga", 0.5, 0.0, 0.2653], ["Ga", 0.75, 0.25, 0.2653], ["Ga", 0.5, 0.5, 0.2653], ["Ga", 0.75, 0.75, 0.2653], ["As", 0.125, 0.375, 0.2211], ["As", 0.375, 0.125, 0.2211], ["As", 0.125, 0.875, 0.2211], ["As", 0.375, 0.625, 0.2211], ["As", 0.625, 0.375, 0.2211], ["As", 0.875, 0.125, 0.2211], ["As", 0.625, 0.875, 0.2211], ["As", 0.875, 0.625, 0.2211], ["Ga", 0.0, 0.25, 0.1769], ["Ga", 0.25, 0.0, 0.1769], ["Ga", 0.0, 0.75, 0.1769], ["Ga", 0.25, 0.5, 0.1769], ["Ga", 0.5, 0.25, 0.1769], ["Ga", 0.75, 0.0, 0.1769], ["Ga", 0.5, 0.75, 0.1769], ["Ga", 0.75, 0.5, 0.1769], ["As", 0.125, 0.125, 0.1326], ["As", 0.375, 0.375, 0.1326], ["As", 0.125, 0.625, 0.1326], ["As", 0.375, 0.875, 0.1326], ["As", 0.625, 0.125, 0.1326], ["As", 0.875, 0.375, 0.1326], ["As", 0.625, 0.625, 0.1326], ["As", 0.875, 0.875, 0.1326], ["Ga", 0.9964, 0.0017, 0.0856], ["Ga", 0.2439, 0.252, 0.0905], ["Ga", 0.0011, 0.5012, 0.0904], ["Ga", 0.2503, 0.7471, 0.0865], ["Ga", 0.5076, 0.9934, 0.0892], ["Ga", 0.7505, 0.2494, 0.0882], ["Ga", 0.4974, 0.5072, 0.0891], ["Ga", 0.7443, 0.7596, 0.0865], ["As", 0.1331, 0.3863, 0.047], ["As", 0.3628, 0.1088, 0.0535], ["As", 0.1217, 0.8699, 0.0407], ["As", 0.3834, 0.6266, 0.0378], ["As", 0.6148, 0.3745, 0.0483], ["As", 0.879, 0.1411, 0.0381], ["As", 0.6328, 0.893, 0.0363], ["As", 0.8669, 0.6225, 0.0472], ["Ga", 0.9801, 0.3059, 0.9993], ["Ga", 0.2549, 0.9968, 0.0006], ["Ga", 0.031, 0.6982, 0.0083], ["Ga", 0.2906, 0.4668, 0.9957], ["Ga", 0.4762, 0.2415, 0.0139], ["Ga", 0.7266, 0.0673, 0.9903], ["Ga", 0.4741, 0.7919, 0.9975], ["Ga", 0.7504, 0.4851, 0.0057], ["O", 0.0298, 0.5929, 0.7741], ["O", 0.4042, 0.6651, 0.7814], ["O", 0.7314, 0.5126, 0.5353], ["Al", 0.0882, 0.2069, 0.6013], ["O", 0.528, 0.1674, 0.5159], ["O", 0.7279, 0.2202, 0.7042], ["O", 0.5017, 0.2915, 0.6594], ["Al", 0.3673, 0.4449, 0.5075], ["O", 0.7246, 0.0731, 0.4712], ["Al", 0.2063, 0.3774, 0.804], ["O", 0.9581, 0.904, 0.4724], ["O", 0.5231, 0.4284, 0.5122], ["O", 0.9885, 0.0398, 0.6801], ["Y", 0.0305, 0.1425, 0.8067], ["Al", 0.5646, 0.4588, 0.8706], ["Al", 0.6387, 0.8606, 0.7075], ["O", 0.7909, 0.9001, 0.7056], ["O", 0.1033, 0.5824, 0.9815], ["Al", 0.6087, 0.1343, 0.8147], ["O", 0.7545, 0.5927, 0.6237], ["O", 0.7298, 0.6646, 0.789], ["Al", 0.3249, 0.4068, 0.8886], ["Y", 0.8121, 0.5101, 0.9085], ["Al", 0.1925, 0.4598, 0.5854], ["Y", 0.3391, 0.7068, 0.5579], ["Y", 0.8366, 0.5195, 0.6847], ["O", 0.0375, 0.8356, 0.9073], ["Y", 0.0978, 0.7381, 0.6478], ["Al", 0.7498, 0.1593, 0.7532], ["O", 0.2692, 0.2953, 0.7095], ["O", 0.0943, 0.9141, 0.5379], ["O", 0.6783, 0.5636, 0.963], ["O", 0.3489, 0.3086, 0.9831], ["O", 0.2003, 0.9052, 0.6782], ["Al", 0.4742, 0.025, 0.7627], ["O", 0.7446, 0.098, 0.6146], ["O", 0.314, 0.8878, 0.5821], ["Y", 0.3812, 0.9276, 0.6437], ["Al", 0.6509, 0.3306, 0.6764], ["Al", 0.1594, 0.385, 0.6819], ["O", 0.8633, 0.4014, 0.9755], ["O", 0.1397, 0.0611, 0.6063], ["Al", 0.6024, 0.5668, 0.5144], ["Al", 0.3249, 0.5671, 0.6579], ["O", 0.1095, 0.7569, 0.8278], ["O", 0.6662, 0.1084, 0.8626], ["Y", 0.3116, 0.0835, 0.8594], ["O", 0.0941, 0.5797, 0.5875], ["Al", 0.0752, 0.7924, 0.4968], ["Al", 0.9841, 0.4529, 0.7548], ["O", 0.9378, 0.6798, 0.6757], ["Y", 0.0322, 0.5742, 0.8452], ["O", 0.1254, 0.0149, 0.8421], ["Al", 0.9243, 0.9657, 0.7235], ["O", 0.1966, 0.4401, 0.8531], ["Al", 0.8151, 0.1403, 0.5668], ["O", 0.829, 0.4595, 0.7511], ["O", 0.7146, 0.2483, 0.7984], ["O", 0.6359, 0.4714, 0.6976], ["Al", 0.2019, 0.9087, 0.7364], ["O", 0.2372, 0.2211, 0.8004], ["O", 0.7291, 0.8245, 0.4958], ["Al", 0.5541, 0.5915, 0.6797], ["Al", 0.2926, 0.2454, 0.5439], ["O", 0.4782, 0.3513, 0.8996], ["Y", 0.6962, 0.7642, 0.8412], ["O", 0.6126, 0.6184, 0.4623], ["Al", 0.2706, 0.1814, 0.749], ["O", 0.201, 0.096, 0.9626], ["Al", 0.2997, 0.6076, 0.7405], ["Al", 0.9571, 0.88, 0.5607], ["Al", 0.1049, 0.4747, 0.9418], ["O", 0.6103, 0.3856, 0.5895], ["O", 0.4689, 0.5294, 0.6351], ["O", 0.8563, 0.9985, 0.5429], ["O", 0.8779, 0.6727, 0.8672], ["O", 0.9698, 0.4983, 0.504], ["O", 0.4152, 0.2988, 0.572], ["O", 0.3023, 0.0918, 0.5413], ["O", 0.5108, 0.7758, 0.9387], ["O", 0.6337, 0.0633, 0.7662], ["O", 0.2742, 0.2492, 0.8966], ["Al", 0.0793, 0.7403, 0.7741], ["O", 0.9403, 0.1972, 0.591], ["Al", 0.1359, 0.8705, 0.8672], ["O", 0.0105, 0.4148, 0.7015], ["O", 0.6355, 0.6004, 0.8849], ["O", 0.1242, 0.1265, 0.4662], ["O", 0.5875, 0.473, 0.8114], ["O", 0.2409, 0.7679, 0.5026], ["O", 0.8896, 0.181, 0.8552], ["Al", 0.6387, 0.6866, 0.9325], ["O", 0.095, 0.242, 0.655], ["O", 0.8898, 0.0904, 0.7579], ["O", 0.5907, 0.1627, 0.9833], ["Al", 0.4568, 0.0546, 0.5452], ["O", 0.8419, 0.4501, 0.8334], ["O", 0.4138, 0.5149, 0.8588], ["O", 0.5245, 0.8782, 0.7436], ["O", 0.2556, 0.4293, 0.6348], ["O", 0.0572, 0.3519, 0.7872], ["O", 0.2616, 0.4757, 0.9361], ["O", 0.4968, 0.0405, 0.5968], ["O", 0.5776, 0.9371, 0.6632], ["O", 0.3094, 0.1022, 0.6579], ["O", 0.0, 0.4987, 0.9055], ["Y", 0.8835, 0.1952, 0.6583], ["O", 0.9649, 0.733, 0.5355], ["Al", 0.3856, 0.2133, 0.6832], ["O", 0.2852, 0.8893, 0.8849], ["O", 0.1717, 0.0727, 0.7321], ["Al", 0.4717, 0.3858, 0.6137], ["Al", 0.7514, 0.461, 0.5946], ["Al", 0.6325, 0.9924, 0.6153], ["Al", 0.6167, 0.8275, 0.5357], ["Al", 0.8047, 0.0618, 0.8819], ["O", 0.9619, 0.8401, 0.6125], ["O", 0.4585, 0.1058, 0.8129], ["Al", 0.8919, 0.8044, 0.8974], ["O", 0.2938, 0.313, 0.4948], ["O", 0.0367, 0.8792, 0.7501], ["O", 0.5193, 0.9395, 0.5145], ["O", 0.3104, 0.4702, 0.7763], ["O", 0.358, 0.8921, 0.9749], ["Al", 0.7404, 0.5142, 0.7932], ["O", 0.7453, 0.2632, 0.5418], ["O", 0.6754, 0.8651, 0.5856], ["Al", 0.4411, 0.8124, 0.7866], ["O", 0.167, 0.3059, 0.5698], ["O", 0.8444, 0.3383, 0.4711], ["Y", 0.5747, 0.1889, 0.916], ["Al", 0.1472, 0.0663, 0.6695], ["O", 0.7672, 0.7687, 0.9285], ["O", 0.6977, 0.3551, 0.8845], ["O", 0.5363, 0.6918, 0.5402], ["O", 0.6455, 0.7158, 0.686], ["O", 0.3325, 0.9303, 0.7716], ["Al", 0.8423, 0.4013, 0.5203], ["O", 0.4512, 0.0404, 0.9081], ["O", 0.4142, 0.6227, 0.7016], ["Al", 0.4042, 0.8962, 0.9204], ["O", 0.2088, 0.7421, 0.7427], ["Al", 0.8181, 0.9554, 0.4904], ["O", 0.5265, 0.8388, 0.8297], ["Al", 0.9745, 0.5779, 0.5518], ["Al", 0.4362, 0.5305, 0.8058], ["Al", 0.5827, 0.3004, 0.5417], ["O", 0.0942, 0.6636, 0.4608], ["Al", 0.2061, 0.9854, 0.5643], ["O", 0.8293, 0.9179, 0.8648], ["Al", 0.7915, 0.3031, 0.8436], ["O", 0.8992, 0.4475, 0.5735], ["O", 0.7779, 0.363, 0.6436], ["Y", 0.795, 0.7719, 0.6406], ["O", 0.3037, 0.5107, 0.5519], ["O", 0.4167, 0.1417, 0.7315], ["Al", 0.2311, 0.2386, 0.9493], ["O", 0.7661, 0.083, 0.9349], ["O", 0.2861, 0.6922, 0.6278], ["O", 0.0951, 0.3206, 0.9566], ["O", 0.2115, 0.5388, 0.6981], ["O", 0.3674, 0.556, 0.4711]]}, "structure_after_r2scan": {"lattice_angstrom": [[11.336, 0.0, 0.0], [0.0, 11.336, 0.0], [0.0, 0.0, 32.049]], "sites_fractional": [["Ga", 0.0445, 0.0079, 0.4355], ["Ga", 0.2293, 0.2241, 0.4438], ["Ga", 0.0051, 0.5193, 0.4461], ["Ga", 0.265, 0.6697, 0.4514], ["Ga", 0.5626, 0.0322, 0.4634], ["Ga", 0.7735, 0.2176, 0.4403], ["Ga", 0.5027, 0.5209, 0.4283], ["Ga", 0.7178, 0.7275, 0.4405], ["As", 0.1247, 0.3786, 0.4026], ["As", 0.3907, 0.1199, 0.4075], ["As", 0.1546, 0.8627, 0.3989], ["As", 0.3738, 0.6368, 0.3872], ["As", 0.6246, 0.3579, 0.4013], ["As", 0.8925, 0.1121, 0.3927], ["As", 0.619, 0.8838, 0.4017], ["As", 0.8702, 0.6255, 0.4], ["Ga", 0.0052, 0.2561, 0.3536], ["Ga", 0.2599, 0.0012, 0.3565], ["Ga", 0.006, 0.7575, 0.3568], ["Ga", 0.2446, 0.4945, 0.3527], ["Ga", 0.4958, 0.2452, 0.3557], ["Ga", 0.7498, 0.996, 0.3535], ["Ga", 0.5087, 0.7652, 0.3513], ["Ga", 0.7476, 0.4939, 0.3562], ["As", 0.125, 0.125, 0.3095], ["As", 0.375, 0.375, 0.3095], ["As", 0.125, 0.625, 0.3095], ["As", 0.375, 0.875, 0.3095], ["As", 0.625, 0.125, 0.3095], ["As", 0.875, 0.375, 0.3095], ["As", 0.625, 0.625, 0.3095], ["As", 0.875, 0.875, 0.3095], ["Ga", 0.0, 0.0, 0.2653], ["Ga", 0.25, 0.25, 0.2653], ["Ga", 0.0, 0.5, 0.2653], ["Ga", 0.25, 0.75, 0.2653], ["Ga", 0.5, 0.0, 0.2653], ["Ga", 0.75, 0.25, 0.2653], ["Ga", 0.5, 0.5, 0.2653], ["Ga", 0.75, 0.75, 0.2653], ["As", 0.125, 0.375, 0.2211], ["As", 0.375, 0.125, 0.2211], ["As", 0.125, 0.875, 0.2211], ["As", 0.375, 0.625, 0.2211], ["As", 0.625, 0.375, 0.2211], ["As", 0.875, 0.125, 0.2211], ["As", 0.625, 0.875, 0.2211], ["As", 0.875, 0.625, 0.2211], ["Ga", 0.0, 0.25, 0.1769], ["Ga", 0.25, 0.0, 0.1769], ["Ga", 0.0, 0.75, 0.1769], ["Ga", 0.25, 0.5, 0.1769], ["Ga", 0.5, 0.25, 0.1769], ["Ga", 0.75, 0.0, 0.1769], ["Ga", 0.5, 0.75, 0.1769], ["Ga", 0.75, 0.5, 0.1769], ["As", 0.125, 0.125, 0.1326], ["As", 0.375, 0.375, 0.1326], ["As", 0.125, 0.625, 0.1326], ["As", 0.375, 0.875, 0.1326], ["As", 0.625, 0.125, 0.1326], ["As", 0.875, 0.375, 0.1326], ["As", 0.625, 0.625, 0.1326], ["As", 0.875, 0.875, 0.1326], ["Ga", 0.9955, 0.0016, 0.0855], ["Ga", 0.2433, 0.2522, 0.0904], ["Ga", 0.0007, 0.5016, 0.0899], ["Ga", 0.2501, 0.7467, 0.0863], ["Ga", 0.5063, 0.9942, 0.0889], ["Ga", 0.7502, 0.2491, 0.0877], ["Ga", 0.4974, 0.5067, 0.0887], ["Ga", 0.7441, 0.7591, 0.0864], ["As", 0.1306, 0.3841, 0.0461], ["As", 0.3601, 0.1084, 0.0529], ["As", 0.1202, 0.8687, 0.0405], ["As", 0.3802, 0.624, 0.0372], ["As", 0.6133, 0.3728, 0.0473], ["As", 0.8766, 0.1387, 0.0371], ["As", 0.6305, 0.8914, 0.0358], ["As", 0.8652, 0.6212, 0.0461], ["Ga", 0.9768, 0.3036, 0.9984], ["Ga", 0.2529, 0.9951, 0.0], ["Ga", 0.0306, 0.6968, 0.0076], ["Ga", 0.2849, 0.4652, 0.9945], ["Ga", 0.4734, 0.2407, 0.0129], ["Ga", 0.7217, 0.0638, 0.9896], ["Ga", 0.4716, 0.789, 0.9973], ["Ga", 0.7488, 0.4833, 0.0044], ["O", 0.0316, 0.5805, 0.7731], ["O", 0.4031, 0.6525, 0.7783], ["O", 0.7366, 0.4984, 0.5326], ["Al", 0.0908, 0.1913, 0.5996], ["O", 0.5324, 0.1526, 0.513], ["O", 0.729, 0.2044, 0.7024], ["O", 0.5043, 0.2758, 0.6572], ["Al", 0.3733, 0.4297, 0.5059], ["O", 0.7298, 0.0599, 0.4691], ["Al", 0.2023, 0.3666, 0.8025], ["O", 0.9616, 0.8918, 0.47], ["O", 0.5292, 0.4134, 0.5096], ["O", 0.9891, 0.0227, 0.678], ["Y", 0.0265, 0.1332, 0.8063], ["Al", 0.5599, 0.4524, 0.8692], ["Al", 0.639, 0.8448, 0.7046], ["O", 0.7913, 0.8845, 0.7038], ["O", 0.1038, 0.5799, 0.9813], ["Al", 0.6049, 0.1254, 0.8133], ["O", 0.7611, 0.5773, 0.6207], ["O", 0.7213, 0.6547, 0.7866], ["Al", 0.32, 0.4021, 0.8873], ["Y", 0.8079, 0.5058, 0.9066], ["Al", 0.1951, 0.4434, 0.5832], ["Y", 0.3425, 0.691, 0.5574], ["Y", 0.8379, 0.5047, 0.6826], ["O", 0.0345, 0.8245, 0.904], ["Y", 0.1023, 0.7251, 0.6484], ["Al", 0.7489, 0.1453, 0.7519], ["O", 0.2691, 0.2822, 0.7079], ["O", 0.0988, 0.8999, 0.5354], ["O", 0.6749, 0.5577, 0.961], ["O", 0.3448, 0.3069, 0.982], ["O", 0.2034, 0.8935, 0.6763], ["Al", 0.4736, 0.0121, 0.7613], ["O", 0.7473, 0.083, 0.6119], ["O", 0.3167, 0.8721, 0.581], ["Y", 0.3841, 0.9193, 0.6421], ["Al", 0.6534, 0.3146, 0.6744], ["Al", 0.1587, 0.3712, 0.6806], ["O", 0.8616, 0.3998, 0.974], ["O", 0.1418, 0.0457, 0.6039], ["Al", 0.6075, 0.5527, 0.5122], ["Al", 0.3246, 0.5489, 0.6558], ["O", 0.1122, 0.7498, 0.8253], ["O", 0.6623, 0.1052, 0.8615], ["Y", 0.3088, 0.0775, 0.8593], ["O", 0.0976, 0.5629, 0.5848], ["Al", 0.0797, 0.7793, 0.4946], ["Al", 0.9824, 0.4415, 0.7538], ["O", 0.9392, 0.6649, 0.674], ["Y", 0.0325, 0.5716, 0.8447], ["O", 0.1249, 0.0072, 0.8408], ["Al", 0.9239, 0.9517, 0.7218], ["O", 0.1918, 0.4323, 0.851], ["Al", 0.8194, 0.1257, 0.5645], ["O", 0.828, 0.4517, 0.7495], ["O", 0.7135, 0.2372, 0.7963], ["O", 0.6373, 0.4557, 0.6948], ["Al", 0.2025, 0.8972, 0.7341], ["O", 0.2357, 0.2109, 0.7987], ["O", 0.7329, 0.8121, 0.4938], ["Al", 0.5537, 0.5746, 0.6775], ["Al", 0.2955, 0.2294, 0.542], ["O", 0.4739, 0.3469, 0.8985], ["Y", 0.6921, 0.7569, 0.8386], ["O", 0.6172, 0.6061, 0.4601], ["Al", 0.2706, 0.1687, 0.7477], ["O", 0.1994, 0.092, 0.961], ["Al", 0.298, 0.5931, 0.7382], ["Al", 0.9628, 0.8648, 0.5591], ["Al", 0.1004, 0.4724, 0.9415], ["O", 0.6157, 0.3695, 0.5868], ["O", 0.4691, 0.5119, 0.6324], ["O", 0.8619, 0.9839, 0.541], ["O", 0.8731, 0.6677, 0.8631], ["O", 0.975, 0.487, 0.5015], ["O", 0.4192, 0.283, 0.5695], ["O", 0.3064, 0.0758, 0.5387], ["O", 0.5088, 0.7723, 0.9381], ["O", 0.6323, 0.0506, 0.7656], ["O", 0.2705, 0.2447, 0.8955], ["Al", 0.0807, 0.7282, 0.7717], ["O", 0.9431, 0.1826, 0.5892], ["Al", 0.1359, 0.8624, 0.8653], ["O", 0.0105, 0.4009, 0.7004], ["O", 0.6301, 0.5949, 0.883], ["O", 0.1233, 0.1205, 0.4652], ["O", 0.5839, 0.4618, 0.8096], ["O", 0.245, 0.7509, 0.5021], ["O", 0.8859, 0.1736, 0.8541], ["Al", 0.6347, 0.681, 0.9311], ["O", 0.0953, 0.2242, 0.6538], ["O", 0.8893, 0.0766, 0.7561], ["O", 0.5867, 0.1596, 0.9822], ["Al", 0.4608, 0.0403, 0.5423], ["O", 0.838, 0.4411, 0.8315], ["O", 0.4093, 0.5076, 0.8565], ["O", 0.5228, 0.8664, 0.7396], ["O", 0.2527, 0.4128, 0.6333], ["O", 0.054, 0.3374, 0.7853], ["O", 0.257, 0.4729, 0.9343], ["O", 0.5, 0.0261, 0.5939], ["O", 0.5807, 0.923, 0.6603], ["O", 0.3099, 0.0919, 0.6553], ["O", 0.9967, 0.501, 0.905], ["Y", 0.8838, 0.1774, 0.6561], ["O", 0.9698, 0.719, 0.5331], ["Al", 0.3858, 0.2015, 0.6815], ["O", 0.2831, 0.8825, 0.8844], ["O", 0.1725, 0.0607, 0.7295], ["Al", 0.4778, 0.3685, 0.6109], ["Al", 0.7568, 0.4448, 0.5921], ["Al", 0.6352, 0.9777, 0.6126], ["Al", 0.6198, 0.8131, 0.5334], ["Al", 0.7996, 0.0559, 0.8812], ["O", 0.967, 0.8229, 0.6106], ["O", 0.4549, 0.0963, 0.811], ["Al", 0.8878, 0.7973, 0.8946], ["O", 0.2982, 0.299, 0.4931], ["O", 0.0374, 0.8662, 0.7477], ["O", 0.5232, 0.9249, 0.5117], ["O", 0.307, 0.4583, 0.7745], ["O", 0.3564, 0.8893, 0.9748], ["Al", 0.7372, 0.5045, 0.7915], ["O", 0.75, 0.2474, 0.5387], ["O", 0.6782, 0.8505, 0.5832], ["Al", 0.4403, 0.7995, 0.7826], ["O", 0.1698, 0.2896, 0.5678], ["O", 0.8499, 0.3278, 0.4683], ["Y", 0.5709, 0.1848, 0.9153], ["Al", 0.1479, 0.055, 0.6681], ["O", 0.7653, 0.7595, 0.9261], ["O", 0.6933, 0.3493, 0.883], ["O", 0.5401, 0.6771, 0.5379], ["O", 0.644, 0.7004, 0.6824], ["O", 0.3319, 0.917, 0.7686], ["Al", 0.8484, 0.3888, 0.5177], ["O", 0.4483, 0.0347, 0.907], ["O", 0.4142, 0.6015, 0.6996], ["Al", 0.4009, 0.8912, 0.9204], ["O", 0.2081, 0.7288, 0.7393], ["Al", 0.8228, 0.9427, 0.4886], ["O", 0.525, 0.8331, 0.825], ["Al", 0.9788, 0.5639, 0.5496], ["Al", 0.4334, 0.5191, 0.8036], ["Al", 0.5885, 0.2847, 0.5388], ["O", 0.0994, 0.6535, 0.4577], ["Al", 0.2104, 0.9701, 0.5625], ["O", 0.8246, 0.9128, 0.8631], ["Al", 0.7866, 0.2945, 0.8423], ["O", 0.9039, 0.4314, 0.5707], ["O", 0.7806, 0.3468, 0.6416], ["Y", 0.7988, 0.756, 0.6381], ["O", 0.3085, 0.4945, 0.5503], ["O", 0.4161, 0.1275, 0.7294], ["Al", 0.228, 0.2358, 0.9485], ["O", 0.7608, 0.0782, 0.934], ["O", 0.2861, 0.6748, 0.6262], ["O", 0.0917, 0.318, 0.9555], ["O", 0.2094, 0.5255, 0.6958], ["O", 0.3712, 0.5396, 0.4689]]}, "definitions": "The barrier for holes is the channel's valence edge less the insulator's, and that for electrons is the insulator's conduction edge less the channel's. By our own rule, the glass's valence edge passes over one filled level for every 20 anions, which in oxides usually puts it 0.2 to 0.7 eV under the highest, and with nitrogen can put it further. Its conduction edge passes over up to as many empty levels that are spread over fewer than ten atoms.", "run_times": ["r²SCAN and HSE06 on the channel's crystal in our DFT code (8 atoms): 46 s on 16 vCPUs (Intel Xeon).", "melt, quench and vibrations of the glass with PET-MAD, 6 runs (115 atoms): 1,023 to 2,769 s each on 4 vCPUs (AMD EPYC, Intel Xeon).", "r²SCAN relaxation of the glass in our DFT code, 6 runs (115 atoms): 111 to 410 s each on 16 vCPUs (AMD EPYC, Intel Xeon).", "levels of the glass in our DFT code, once with HSE06 and twice with dielectric-dependent PBE0, 6 runs (115 atoms): 162 to 197 s each on 16 vCPUs (AMD EPYC).", "melt and quench of the insulator on the channel with PET-MAD, 10 runs (250 atoms): 612 to 1,715 s each on 16 vCPUs (AMD EPYC, Intel Xeon).", "r²SCAN relaxation of the stack in our DFT code, 10 runs (250 atoms): 239 to 473 s each on 16 vCPUs (AMD EPYC, Intel Xeon)."]}